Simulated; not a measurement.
{"formula": "Rb2Y2PuS6", "space_group": "C2/m", "property": "magnetic ground state among collinear orders", "method": {"name": "r²SCAN+rVV10", "program": "dft", "known_error": "On compounds of Ce, Yb and the actinides in our tests, it told rightly whether a magnet has a net moment or is an antiferromagnet in 29 of 41, and gave moments to 30 of 43 that have no magnetic order."}, "notes": ["The moments are spins alone, and a site's is that within a sphere whose radius is about 0.4 of its atom's shortest bond.", "A label such as S1 counts that element's sites, in the structure's order.", "The values with spin–orbit coupling rest on a further run, with no atom moved and the spins started along c. All the others leave it out. A small change in an actinide's spin doesn't show that the coupling matters little.", "A partly filled 5f shell has several states in r²SCAN, and a calculation can end in one that is up to 0.1 eV per atom above the lowest, with another gap and another ranking of the magnetic orders.", "The moments on plutonium are the spins alone, without the orbital moment, which opposes the spin and is usually as large or larger. The real moments on plutonium, and their order, may be quite different, or they may vanish.", "r²SCAN puts the filled 5f levels of plutonium too high and the empty ones too low, so the real gap may be much wider than r²SCAN's."], "caution": "Some of these results are doubtful; see the notes after them.", "structure": {"cell": {"a": 6.92, "b": 12.022, "c": 8.089, "beta": 106.95}, "sites": [["Rb", "4g", 0, 0.1687, 0], ["Y", "4h", 0, 0.3337, 0.5], ["Pu", "2c", 0, 0, 0.5], ["S", "4i", 0.2626, 0, 0.3113], ["S", "8j", 0.2267, 0.165, 0.6885]], "relaxed_in": "r²SCAN+rVV10", "starting_structure": "a calculated one from the Alexandria database"}, "values": {"magnetic_order": "antiferromagnetic", "kind_of_order_is_decided_in_this_method": true, "net_moment_μB_per_formula_unit": 0.0, "site_moments_μB": {"Pu": [3.99, -3.99], "S1": [0.04, -0.04], "S2": [0.03, -0.03]}, "with_spin_orbit": {"sizes_of_spin_moments_μB": {"Pu": 3.77}}, "without_it_on_the_same_k_points": {"sizes_of_spin_moments_μB": {"Pu": 3.99}}, "list_of_orders": [{"order": "the ground state's order (spins opposed in all of the Pu–Pu pairs at 6.92 Å, half at 6.94 Å and all at 8.09 Å)", "energy_meV_per_magnetic_atom": -5.4}, {"order": "spins opposed in all of the Pu–Pu pairs at 6.92 Å, half at 6.94 Å and none at 8.09 Å", "energy_meV_per_magnetic_atom": -5.3}, {"order": "spins opposed in none of the Pu–Pu pairs at 6.92 Å, none at 6.94 Å and all at 8.09 Å", "energy_meV_per_magnetic_atom": 0.0}, {"order": "parallel spins", "energy_meV_per_magnetic_atom": 0}]}, "ground_state": {"method": "r²SCAN+rVV10", "program": "dft", "energy_above_hull_meV_per_atom": 22}, "notes_on_the_results": {"notes": ["By their coarse meshes of k-points, the list's energies can be several meV off.", "Spins are opposed in all of the Pu–Pu pairs at 6.92 Å and in half at 6.94 Å. The spins form alternating (1 1 −1) layers, 5.3 Å apart. With its spins parallel, the net moment is 4.00 μB per formula unit, which counts the spin outside the spheres too.", "This is the lowest state found from six collinear starts. The list's distances and energies, per Pu, are from rougher runs with fewer k-points, on the structure relaxed from parallel spins. With the two compared states relaxed and with the full k-points, this state lies 9.5 meV per Pu below parallel spins. The list leaves out further states, from +0.4 up.", "In its magnetic order, a distortion strains the crystal by up to 0.4% and shifts atoms by up to 0.01 Å, which is averaged out in the structure that is given."]}}